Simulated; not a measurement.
{"material": "amorphous SiO₂/largely crystalline HfO₂ with an oxide layer of 50% Hg and 50% Zr", "family": "dipole layers between amorphous silica and largely crystalline hafnia", "design": {"dopant": "Zr", "codopant": "Hg", "share": 50}, "added_cations_1e14_per_cm2": {"Hg": 3.63, "Zr": 3.63}, "method": "Learned potentials made this structure. NEP89 quenched the two films, and PET-MAD relaxed them, and then, with every mass set to 25 u, melted the middle of the stack at 5000 K, held it at 3200 K for 4.5 ps, cooled it to 1400 K in 9 ps and then to 100 K, and relaxed it. r²SCAN at 500 eV (PAW, Γ point, dipole correction) then relaxed it for up to 12 steps, towards 0.12 eV/Å. Atoms tagged 0 stayed where the potentials put them, and those tagged 2 moved as one body. The undoped stacks' and crystalline oxides' values were calculated beforehand in the DFT code, with the same PAW files. A threshold shift is the vacuum step of a blank, which is the same stack with a layer of HfO₂, less this stack's.", "check_against_measurements": "This method missed its check: for six elements, differences between mean shifts were 0.32 V off, where 0.25 was allowed and predicting no change gives 0.44. That supports a large change's direction, and not its size. The other quantities are unchecked. No measured shift was compared for Hg. No measured shift was compared for Zr.", "limits": "There is no silicon channel, gate metal or fixed charge, and the layer was put at the interface by hand. The potentials have no explicit long-range electrostatics. PET-MAD's energies favour large dipoles more than r²SCAN's do, so it probably exaggerates differences between layers. The slab's free faces can set its gap. The melt's height is fixed by an assumed volume for each oxide, which the added thickness mostly repeats.", "note": "This is one small glass. Its step scatters from glass to glass by 0.6 to 1.2 V, depending on the layer, so only the mean of many is a prediction. A state's shares are as the DFT code divides it among the atoms, and another division would give other shares.", "zero_of_the_shifts": "The blank only adds HfO₂ to HfO₂, which should shift nothing, yet its vacuum step lies 0.26 ± 0.05 V from that of the stack with no layer, for an unknown cause. So the zero of these shifts is unsure by about that much, and those from the blank were mostly more negative than the measured ones.", "left_out_of_the_mean_because": "the gap was under 0.2 eV", "r2SCAN": {"vacuum_step_hafnia_less_silica_eV": -0.882, "slab_gap_eV": 0.017, "highest_filled_state_shares": {"O": 0.96, "Si": 0.0, "Hf": 0.03, "Hg": 0.0, "Zr": 0.0}, "lowest_empty_state_shares": {"O": 0.77, "Si": 0.02, "Hf": 0.01, "Hg": 0.19, "Zr": 0.01}, "threshold_shift_V": -0.638, "largest_force_left_eV_per_angstrom": 0.244, "dopants": {"Hg": {"effective_coordination_number": 2.34, "oxygen_bond_angstrom": 2.143, "share_of_its_oxygens_on_Si": 0.8, "share_of_its_oxygens_on_Hf": 0.3}, "Zr": {"effective_coordination_number": 5.86, "oxygen_bond_angstrom": 2.114, "share_of_its_oxygens_on_Si": 0.47, "share_of_its_oxygens_on_Hf": 0.47}}, "Si_O_Si_bridges": 39, "oxygens_on_one_Si": 18, "O_O_bonds": 0}, "structure_from_the_learned_potentials": {"cell_angstrom": [10.5, 10.5, 29.0], "elements": "O Si O Si O O O Si O O Si Si O O Si Si O Si O Si O O O O O O Si O O Si Si O Si O O O O O O O O O Si O Si Si Si Si O O O O O O O O Si Si O O O O Si Si O O Si O O O O Si O O Hf O Hf O O O O O O O Hf Hf O Hf O O O O O O O O O O O Hf O Hf O O O Hf Hf O Hf O Hf O O O O Hf O O O O O Hf Hf Hf O Hf O Hf O O O O O Hf Hf O Hf Hf Hf O Hf O Hf O O Hg O O O O Hg O Zr O O Zr Hg O O Zr Hg Zr O O", "tags": "10011010111001110001011000111001110010000001100101111000100010110011111012112111111111122212211122222221211122212221212122211111222121122221112211111111111111111111", "positions_angstrom": [[7.084, 1.859, 15.745], [8.084, 5.656, 6.454], [2.458, 1.23, 7.65], [0.518, 4.339, 13.969], [4.328, 6.211, 9.787], [4.621, 7.228, 5.359], [2.802, 2.963, 9.624], [8.967, 0.831, 7.038], [1.692, 7.158, 10.648], [5.919, 8.159, 10.231], [2.239, 0.518, 11.272], [7.81, 8.662, 6.655], [7.625, 8.585, 8.289], [8.484, 7.151, 10.407], [5.067, 7.046, 10.993], [6.663, 9.297, 9.422], [8.011, 5.58, 8.082], [2.859, 3.557, 5.621], [8.404, 7.239, 6.127], [8.95, 8.22, 11.568], [5.014, 1.647, 7.097], [1.455, 3.397, 14.935], [5.719, 6.529, 14.876], [6.356, 9.006, 6.024], [0.539, 3.223, 7.819], [4.599, 8.04, 7.822], [4.173, 2.268, 10.321], [9.056, 4.644, 10.22], [9.962, 7.412, 12.566], [5.016, 5.669, 5.773], [3.93, 6.607, 8.249], [3.676, 0.722, 10.546], [1.238, 7.38, 9.104], [2.056, 1.522, 12.49], [9.648, 1.973, 6.09], [4.716, 5.544, 7.351], [1.039, 0.789, 10.167], [10.43, 6.488, 8.806], [6.643, 5.344, 5.689], [5.637, 10.237, 8.612], [2.336, 6.854, 8.006], [2.965, 3.714, 7.232], [6.07, 1.26, 8.244], [6.816, 4.278, 13.489], [2.351, 7.984, 11.898], [10.417, 3.417, 6.3], [4.815, 8.59, 6.293], [0.37, 7.319, 13.926], [9.85, 0.458, 8.333], [7.336, 10.344, 10.389], [2.836, 5.691, 19.084], [1.981, 9.52, 11.721], [4.597, 10.464, 19.601], [3.967, 4.629, 5.026], [7.546, 1.38, 7.596], [0.984, 8.976, 8.898], [5.804, 10.491, 18.528], [3.644, 0.997, 6.508], [3.87, 9.921, 6.078], [9.304, 4.615, 6.069], [5.962, 6.416, 12.175], [1.226, 3.705, 5.317], [8.978, 6.007, 9.349], [5.525, 5.076, 14.182], [8.76, 9.914, 6.25], [3.258, 1.998, 5.261], [0.088, 10.137, 9.532], [3.926, 7.811, 11.834], [5.6, 2.255, 9.478], [4.381, 2.97, 11.734], [9.766, 9.41, 10.747], [2.073, 2.758, 8.185], [7.566, 3.717, 17.607], [3.248, 9.197, 22.152], [8.421, 1.26, 17.197], [5.185, 0.226, 17.037], [1.495, 8.083, 22.438], [7.38, 8.618, 15.337], [10.335, 8.201, 15.135], [5.862, 4.192, 15.588], [8.178, 5.715, 15.829], [6.487, 5.347, 19.421], [1.435, 10.396, 19.375], [1.375, 0.446, 16.331], [3.392, 7.511, 19.119], [3.244, 3.815, 18.978], [4.896, 7.914, 20.372], [10.246, 0.17, 23.54], [8.494, 4.268, 23.966], [4.993, 4.267, 23.974], [1.565, 7.827, 20.238], [8.497, 1.462, 23.915], [1.498, 9.522, 23.964], [4.91, 3.854, 17.818], [1.331, 3.746, 18.01], [9.576, 2.485, 15.992], [10.245, 9.198, 22.151], [8.494, 9.52, 23.966], [4.995, 6.71, 23.917], [3.247, 5.417, 23.542], [10.242, 1.42, 21.956], [3.248, 0.167, 23.543], [1.492, 6.712, 23.909], [10.091, 1.77, 18.286], [1.491, 1.463, 23.913], [0.831, 9.633, 17.672], [10.394, 3.278, 19.584], [2.635, 8.597, 17.5], [6.746, 0.168, 23.543], [3.248, 3.948, 22.152], [8.494, 2.832, 22.44], [8.564, 7.862, 20.352], [6.742, 3.949, 22.153], [3.247, 1.421, 21.96], [4.996, 9.518, 23.97], [8.785, 7.894, 16.44], [6.74, 6.671, 21.961], [9.215, 9.95, 17.065], [6.743, 9.199, 22.151], [10.028, 5.158, 19.39], [10.245, 6.67, 21.956], [8.494, 8.083, 22.44], [6.744, 5.417, 23.544], [10.284, 7.01, 19.766], [4.765, 2.927, 20.253], [6.293, 8.162, 13.795], [10.387, 7.824, 17.932], [1.006, 2.344, 16.634], [1.498, 4.27, 23.966], [3.247, 6.671, 21.959], [4.999, 1.461, 23.919], [9.484, 3.874, 13.786], [8.497, 6.709, 23.91], [2.958, 0.964, 19.88], [6.686, 3.385, 19.456], [10.246, 3.946, 22.151], [4.995, 8.081, 22.442], [1.497, 2.832, 22.439], [10.246, 5.418, 23.54], [6.751, 9.248, 18.734], [6.707, 7.414, 19.633], [6.765, 1.376, 18.57], [4.994, 2.83, 22.443], [6.744, 1.423, 21.959], [1.874, 7.602, 13.385], [3.772, 9.043, 15.805], [4.048, 4.805, 13.692], [3.137, 1.908, 18.091], [8.476, 2.982, 20.298], [4.8, 9.347, 14.115], [7.721, 4.65, 11.736], [5.044, 6.971, 17.934], [8.063, 3.798, 15.295], [7.745, 6.959, 17.918], [1.756, 2.787, 20.325], [3.127, 3.054, 13.348], [8.461, 1.408, 10.996], [3.929, 2.17, 14.969], [0.468, 5.827, 14.539], [6.367, 5.587, 17.204], [10.426, 2.903, 11.528], [5.152, 2.207, 16.447], [1.354, 4.175, 12.568], [7.737, 8.701, 12.481]]}, "structure_after_r2SCAN": {"cell_angstrom": [10.5, 10.5, 29.0], "elements": "O Si O Si O O O Si O O Si Si O O Si Si O Si O Si O O O O O O Si O O Si Si O Si O O O O O O O O O Si O Si Si Si Si O O O O O O O O Si Si O O O O Si Si O O Si O O O O Si O O Hf O Hf O O O O O O O Hf Hf O Hf O O O O O O O O O O O Hf O Hf O O O Hf Hf O Hf O Hf O O O O Hf O O O O O Hf Hf Hf O Hf O Hf O O O O O Hf Hf O Hf Hf Hf O Hf O Hf O O Hg O O O O Hg O Zr O O Zr Hg O O Zr Hg Zr O O", "tags": "10011010111001110001011000111001110010000001100101111000100010110011111012112111111111122212211122222221211122212221212122211111222121122221112211111111111111111111", "positions_angstrom": [[7.145, 1.678, 15.794], [8.084, 5.656, 6.454], [2.458, 1.23, 7.65], [0.477, 4.247, 13.757], [4.319, 6.192, 9.782], [4.621, 7.228, 5.359], [2.778, 2.948, 9.637], [8.967, 0.831, 7.038], [1.673, 7.123, 10.649], [5.866, 8.165, 10.224], [2.226, 0.462, 11.304], [7.81, 8.662, 6.655], [7.625, 8.585, 8.289], [8.47, 7.134, 10.404], [5.052, 7.025, 10.991], [6.641, 9.279, 9.42], [8.011, 5.58, 8.082], [2.859, 3.557, 5.621], [8.404, 7.239, 6.127], [8.933, 8.219, 11.551], [5.014, 1.647, 7.097], [1.413, 3.368, 14.779], [5.874, 6.307, 14.889], [6.356, 9.006, 6.024], [0.539, 3.223, 7.819], [4.599, 8.04, 7.822], [4.147, 2.231, 10.334], [9.059, 4.636, 10.211], [9.923, 7.445, 12.579], [5.016, 5.669, 5.773], [3.93, 6.607, 8.249], [3.638, 0.685, 10.532], [1.241, 7.376, 9.106], [2.039, 1.446, 12.533], [9.648, 1.973, 6.09], [4.716, 5.544, 7.351], [1.006, 0.774, 10.213], [10.43, 6.488, 8.806], [6.643, 5.344, 5.689], [5.637, 10.237, 8.612], [2.336, 6.854, 8.006], [2.965, 3.714, 7.232], [6.07, 1.26, 8.244], [6.692, 4.061, 13.366], [2.331, 7.911, 11.926], [10.417, 3.417, 6.3], [4.815, 8.59, 6.293], [0.309, 7.251, 13.938], [9.85, 0.458, 8.333], [7.32, 10.263, 10.49], [3.154, 5.655, 19.212], [1.988, 9.456, 11.73], [4.867, 10.147, 19.554], [3.967, 4.629, 5.026], [7.546, 1.38, 7.596], [0.984, 8.976, 8.898], [6.08, 10.268, 18.476], [3.644, 0.997, 6.508], [3.87, 9.921, 6.078], [9.304, 4.615, 6.069], [6.009, 6.372, 12.112], [1.226, 3.705, 5.317], [8.981, 6.009, 9.339], [5.528, 4.862, 14.256], [8.76, 9.914, 6.25], [3.258, 1.998, 5.261], [0.074, 10.122, 9.53], [3.907, 7.716, 11.881], [5.583, 2.229, 9.496], [4.361, 2.903, 11.759], [9.74, 9.405, 10.731], [2.073, 2.758, 8.185], [7.803, 3.405, 17.74], [3.598, 9.168, 22.179], [8.536, 1.386, 17.263], [5.431, 0.05, 17.016], [1.845, 8.054, 22.464], [7.526, 8.41, 15.32], [10.333, 8.069, 15.222], [5.898, 3.92, 15.579], [8.195, 5.153, 15.748], [6.861, 5.178, 19.423], [1.787, 10.496, 19.447], [1.602, 0.462, 16.403], [3.75, 7.473, 19.173], [3.519, 3.772, 18.982], [5.302, 7.783, 20.402], [10.596, 0.141, 23.567], [8.845, 4.239, 23.993], [5.344, 4.238, 24.001], [1.916, 7.839, 20.274], [8.847, 1.433, 23.942], [1.848, 9.493, 23.991], [5.191, 3.803, 17.868], [1.748, 3.591, 17.91], [9.656, 2.365, 15.832], [10.595, 9.169, 22.178], [8.844, 9.491, 23.993], [5.345, 6.681, 23.944], [3.597, 5.388, 23.569], [10.593, 1.391, 21.983], [3.598, 0.138, 23.57], [1.843, 6.682, 23.936], [10.33, 1.879, 18.192], [1.842, 1.434, 23.94], [1.135, 9.683, 17.806], [10.737, 3.231, 19.587], [2.88, 8.561, 17.595], [7.096, 0.139, 23.57], [3.598, 3.919, 22.178], [8.844, 2.803, 22.467], [8.874, 7.752, 20.353], [7.092, 3.92, 22.18], [3.597, 1.392, 21.987], [5.346, 9.49, 23.997], [8.913, 8.202, 16.675], [7.09, 6.642, 21.988], [9.453, 10.086, 17.182], [7.093, 9.17, 22.177], [10.464, 5.116, 19.37], [10.595, 6.641, 21.983], [8.844, 8.054, 22.467], [7.094, 5.388, 23.571], [10.646, 6.972, 19.806], [5.058, 2.802, 20.315], [6.381, 7.973, 13.811], [10.613, 7.932, 18.049], [1.088, 2.325, 16.507], [1.848, 4.24, 23.993], [3.597, 6.642, 21.986], [5.349, 1.432, 23.946], [9.499, 3.648, 13.46], [8.847, 6.68, 23.937], [3.42, 0.909, 19.934], [6.985, 3.205, 19.585], [10.597, 3.917, 22.178], [5.346, 8.052, 22.468], [1.847, 2.803, 22.466], [10.597, 5.388, 23.566], [7.083, 9.023, 18.52], [7.052, 7.208, 19.596], [6.969, 1.162, 18.711], [5.345, 2.802, 22.47], [7.094, 1.394, 21.986], [1.823, 7.524, 13.404], [3.924, 8.92, 15.859], [4.029, 4.72, 13.786], [3.689, 1.79, 18.16], [8.839, 2.919, 20.342], [4.918, 9.166, 14.161], [7.568, 4.593, 11.609], [5.364, 6.816, 17.981], [8.055, 3.424, 14.967], [8.05, 6.75, 17.792], [2.1, 2.765, 20.332], [3.117, 2.974, 13.39], [8.381, 1.491, 10.862], [3.833, 2.076, 15.074], [0.301, 5.701, 14.378], [6.674, 5.31, 17.182], [10.527, 2.968, 11.184], [5.132, 2.058, 16.519], [1.408, 4.136, 12.417], [7.713, 8.685, 12.462]]}, "run_times": ["melt and quench of 2 cells with the learned potential PET-MAD, 64 runs (164 atoms): 2,432 to 6,068 s each on 4 vCPUs (AMD EPYC, Intel Xeon).", "r²SCAN relaxation, 117 runs (164 atoms): 139 to 2,108 s each on 16 vCPUs (AMD EPYC, Intel Xeon).", "HSE06 single point, 2 runs (164 atoms): 415 to 482 s each on 16 vCPUs (AMD EPYC)."]}